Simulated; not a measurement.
{"material": "amorphous SiO₂/largely crystalline HfO₂ with an oxide layer of 75% Sr and 25% Lu", "family": "dipole layers between amorphous silica and largely crystalline hafnia", "design": {"dopant": "Sr", "codopant": "Lu", "share": 25}, "added_cations_1e14_per_cm2": {"Lu": 1.81, "Sr": 5.44}, "method": "Learned potentials made this structure. NEP89 quenched the two films, and PET-MAD relaxed them, and then, with every mass set to 25 u, melted the middle of the stack at 5000 K, held it at 3200 K for 4.5 ps, cooled it to 1400 K in 9 ps and then to 100 K, and relaxed it. r²SCAN at 500 eV (PAW, Γ point, dipole correction) then relaxed it for up to 12 steps, towards 0.12 eV/Å. Atoms tagged 0 stayed where the potentials put them, and those tagged 2 moved as one body. The undoped stacks' and crystalline oxides' values were calculated beforehand in the DFT code, with the same PAW files. A threshold shift is the vacuum step of a blank, which is the same stack with a layer of HfO₂, less this stack's.", "check_against_measurements": "This method missed its check: for six elements, differences between mean shifts were 0.32 V off, where 0.25 was allowed and predicting no change gives 0.44. That supports a large change's direction, and not its size. The other quantities are unchecked. No measured shift was compared for Lu. Measured with Sr alone, in other stacks: the most negative of five caps of unknown dose (Kirsch et al., Applied Physics Letters, 2008), whose shifts were 0.25 to 0.6 V in size (Sivasubramani et al., VLSI Symposium 2007).", "limits": "There is no silicon channel, gate metal or fixed charge, and the layer was put at the interface by hand. The potentials have no explicit long-range electrostatics. PET-MAD's energies favour large dipoles more than r²SCAN's do, so it probably exaggerates differences between layers. The slab's free faces can set its gap. The melt's height is fixed by an assumed volume for each oxide, which the added thickness mostly repeats.", "note": "This is one small glass. Its step scatters from glass to glass by 0.6 to 1.2 V, depending on the layer, so only the mean of many is a prediction. A state's shares are as the DFT code divides it among the atoms, and another division would give other shares.", "zero_of_the_shifts": "The blank only adds HfO₂ to HfO₂, which should shift nothing, yet its vacuum step lies 0.26 ± 0.05 V from that of the stack with no layer, for an unknown cause. So the zero of these shifts is unsure by about that much, and those from the blank were mostly more negative than the measured ones.", "threshold_shift_of_all_cells_V": {"mean": -1.041, "standard_error": 0.085, "cells": 128, "mean_from_the_stack_with_no_layer": -0.776}, "r2SCAN": {"vacuum_step_hafnia_less_silica_eV": -0.558, "slab_gap_eV": 3.731, "highest_filled_state_shares": {"O": 0.9, "Si": 0.01, "Hf": 0.01, "Sr": 0.04, "Lu": 0.04}, "lowest_empty_state_shares": {"O": 0.6, "Si": 0.06, "Hf": 0.06, "Sr": 0.25, "Lu": 0.03}, "threshold_shift_V": -0.176, "largest_force_left_eV_per_angstrom": 0.083, "dopants": {"Lu": {"effective_coordination_number": 4.88, "oxygen_bond_angstrom": 2.174, "share_of_its_oxygens_on_Si": 0.6, "share_of_its_oxygens_on_Hf": 0.4}, "Sr": {"effective_coordination_number": 5.46, "oxygen_bond_angstrom": 2.533, "share_of_its_oxygens_on_Si": 0.41, "share_of_its_oxygens_on_Hf": 0.59}}, "Si_O_Si_bridges": 44, "oxygens_on_one_Si": 8, "O_O_bonds": 0}, "structure_from_the_learned_potentials": {"cell_angstrom": [10.5, 10.5, 29.0], "elements": "O O Si O O O O O O O Si O O O Si Si O O Si Si O O Si Si O O Si O Si Si O Si Si Si Si Si O Si Si O Si O Si O O O O O Si O O O O O O Si O O O O O O O Si O O Si O O O O O O Hf Hf Hf O O O Hf O O O O O Hf O O O Hf Hf Hf O O O Hf O O O O O Hf O O O O O O O Hf O O O O Hf O Hf O O Hf Hf O O O Hf O O O O O Hf O Hf Hf Hf Hf O Hf O O O Hf O Hf Sr Lu O Sr O O Sr O O Sr Sr Lu Sr O O O O", "tags": "10100010110100101111011010000011100011111111101011110000100000100001011122112221211122111112122221211212212122121111121221112222222111121112222111111111111111111", "positions_angstrom": [[8.585, 8.738, 10.14], [10.096, 2.97, 6.14], [0.986, 10.498, 11.399], [10.276, 7.886, 8.263], [8.275, 9.634, 7.62], [0.673, 5.413, 7.382], [8.346, 5.187, 10.32], [6.567, 9.819, 5.475], [1.29, 6.265, 9.829], [10.04, 7.911, 14.798], [7.968, 6.648, 6.489], [8.306, 8.282, 12.829], [10.433, 0.871, 7.685], [6.603, 4.826, 8.481], [5.208, 9.192, 13.227], [10.237, 1.318, 6.13], [4.79, 0.255, 12.951], [9.162, 2.061, 12.944], [7.883, 1.769, 11.946], [2.388, 5.594, 10.881], [8.426, 7.992, 5.633], [0.798, 1.593, 11.608], [6.313, 4.117, 12.749], [3.906, 7.888, 8.039], [3.754, 6.484, 11.036], [9.047, 0.356, 5.506], [1.273, 0.52, 8.516], [5.052, 3.951, 6.659], [8.095, 9.594, 6.007], [8.754, 8.41, 8.572], [5.998, 4.427, 11.16], [4.889, 7.572, 10.678], [3.141, 2.598, 9.779], [2.573, 0.771, 5.976], [4.541, 2.48, 7.11], [5.128, 10.182, 6.14], [2.32, 10.216, 12.289], [0.059, 2.772, 12.422], [8.655, 9.307, 11.667], [5.499, 8.573, 11.773], [6.736, 5.319, 10.024], [4.123, 8.273, 13.938], [3.432, 0.964, 12.442], [2.828, 4.112, 10.282], [3.617, 1.648, 11.0], [2.347, 10.496, 7.411], [5.02, 4.239, 13.715], [4.578, 6.407, 7.89], [9.132, 3.778, 10.077], [10.252, 3.891, 11.265], [6.231, 6.819, 10.183], [8.226, 2.487, 10.511], [7.896, 7.128, 8.058], [5.435, 1.147, 6.822], [3.135, 2.264, 6.314], [9.962, 4.317, 7.102], [7.767, 0.181, 11.748], [4.354, 2.448, 8.717], [2.32, 7.533, 7.8], [6.473, 6.124, 6.132], [8.878, 5.3, 6.379], [1.109, 0.936, 5.295], [4.221, 8.475, 9.506], [0.96, 6.769, 8.276], [9.624, 3.639, 8.549], [4.681, 8.892, 7.025], [5.628, 5.337, 7.283], [1.82, 1.962, 9.076], [3.78, 10.468, 5.216], [10.235, 9.688, 11.979], [3.069, 2.066, 13.536], [1.099, 10.096, 9.826], [5.614, 5.573, 21.773], [6.869, 2.071, 23.355], [8.549, 3.821, 18.223], [5.564, 2.0, 19.576], [8.337, 5.575, 21.96], [5.615, 2.072, 21.773], [5.577, 0.322, 23.729], [2.968, 7.239, 18.171], [5.575, 7.328, 23.729], [1.48, 0.298, 19.747], [9.338, 8.999, 18.193], [9.702, 5.586, 18.075], [0.322, 3.824, 23.721], [9.453, 7.323, 22.248], [3.268, 3.866, 15.882], [9.615, 7.254, 20.088], [7.15, 5.295, 18.405], [8.352, 8.816, 15.082], [8.517, 0.402, 18.28], [6.871, 9.07, 23.355], [7.402, 2.359, 19.023], [3.089, 2.074, 21.969], [5.618, 9.068, 21.771], [9.452, 3.823, 22.247], [0.323, 0.323, 23.722], [4.353, 7.285, 20.132], [8.339, 9.072, 21.961], [6.875, 7.519, 19.554], [9.476, 0.33, 20.056], [4.201, 7.326, 22.259], [6.633, 10.454, 18.714], [8.019, 7.321, 23.778], [2.764, 3.823, 23.781], [4.496, 8.737, 18.068], [5.576, 3.826, 23.73], [1.825, 3.813, 19.817], [8.016, 3.823, 23.773], [1.614, 9.072, 23.354], [9.722, 3.816, 20.049], [0.322, 7.323, 23.722], [7.454, 7.578, 16.416], [9.732, 2.046, 17.968], [5.597, 5.698, 19.644], [4.591, 2.342, 17.881], [0.659, 2.127, 19.56], [0.365, 5.567, 21.765], [4.444, 5.568, 18.058], [1.615, 5.571, 23.353], [6.871, 5.573, 23.354], [1.644, 7.293, 19.859], [4.485, 0.325, 20.138], [4.799, 3.833, 20.113], [9.452, 0.324, 22.249], [3.087, 9.076, 21.969], [2.763, 0.324, 23.784], [3.088, 5.575, 21.967], [0.362, 2.071, 21.767], [8.018, 0.322, 23.776], [4.203, 0.324, 22.26], [3.847, 10.322, 15.782], [8.448, 7.156, 18.366], [0.509, 9.017, 19.553], [5.559, 9.056, 19.683], [4.204, 3.826, 22.258], [3.33, 7.268, 16.207], [3.034, 3.845, 17.852], [1.839, 5.536, 17.935], [0.364, 9.068, 21.767], [8.335, 2.072, 21.96], [1.616, 2.073, 23.353], [2.761, 7.323, 23.782], [0.635, 5.512, 19.627], [1.878, 8.679, 14.994], [2.819, 4.147, 13.881], [1.816, 5.491, 12.381], [3.057, 0.302, 17.96], [8.103, 3.63, 16.311], [1.624, 8.801, 17.825], [6.376, 5.237, 15.812], [6.638, 2.462, 12.7], [7.522, 4.961, 13.381], [9.629, 6.16, 12.905], [9.843, 2.21, 15.529], [4.94, 8.611, 15.969], [4.898, 1.822, 15.234], [0.661, 3.416, 13.745], [1.739, 2.31, 17.775], [6.412, 9.32, 14.348], [8.608, 0.059, 16.099]]}, "structure_after_r2SCAN": {"cell_angstrom": [10.5, 10.5, 29.0], "elements": "O O Si O O O O O O O Si O O O Si Si O O Si Si O O Si Si O O Si O Si Si O Si Si Si Si Si O Si Si O Si O Si O O O O O Si O O O O O O Si O O O O O O O Si O O Si O O O O O O Hf Hf Hf O O O Hf O O O O O Hf O O O Hf Hf Hf O O O Hf O O O O O Hf O O O O O O O Hf O O O O Hf O Hf O O Hf Hf O O O Hf O O O O O Hf O Hf Hf Hf Hf O Hf O O O Hf O Hf Sr Lu O Sr O O Sr O O Sr Sr Lu Sr O O O O", "tags": "10100010110100101111011010000011100011111111101011110000100000100001011122112221211122111112122221211212212122121111121221112222222111121112222111111111111111111", "positions_angstrom": [[8.553, 8.693, 10.13], [10.096, 2.97, 6.14], [0.873, 10.415, 11.358], [10.276, 7.886, 8.263], [8.275, 9.634, 7.62], [0.673, 5.413, 7.382], [8.291, 5.135, 10.351], [6.567, 9.819, 5.475], [1.267, 6.228, 9.819], [9.749, 7.397, 14.736], [7.968, 6.648, 6.489], [8.173, 8.177, 12.779], [10.433, 0.871, 7.685], [6.603, 4.826, 8.481], [4.986, 8.994, 13.168], [10.237, 1.318, 6.13], [4.634, 0.087, 12.968], [9.011, 1.991, 12.846], [7.749, 1.697, 11.83], [2.336, 5.541, 10.898], [8.426, 7.992, 5.633], [0.689, 1.505, 11.575], [6.115, 3.986, 12.641], [3.906, 7.888, 8.039], [3.701, 6.433, 10.979], [9.047, 0.356, 5.506], [1.273, 0.52, 8.516], [5.052, 3.951, 6.659], [8.095, 9.594, 6.007], [8.754, 8.41, 8.572], [5.874, 4.367, 11.058], [4.837, 7.519, 10.646], [3.145, 2.565, 9.795], [2.573, 0.771, 5.976], [4.541, 2.48, 7.11], [5.128, 10.182, 6.14], [2.234, 10.104, 12.169], [-0.058, 2.673, 12.392], [8.557, 9.236, 11.66], [5.46, 8.526, 11.712], [6.69, 5.29, 10.023], [3.873, 7.968, 13.663], [3.326, 0.846, 12.39], [2.789, 4.057, 10.312], [3.612, 1.57, 10.979], [2.347, 10.496, 7.411], [4.782, 4.103, 13.54], [4.578, 6.407, 7.89], [9.068, 3.726, 10.053], [10.184, 3.808, 11.242], [6.195, 6.792, 10.161], [8.146, 2.428, 10.412], [7.896, 7.128, 8.058], [5.435, 1.147, 6.822], [3.135, 2.264, 6.314], [9.962, 4.317, 7.102], [7.668, 0.102, 11.673], [4.354, 2.448, 8.717], [2.32, 7.533, 7.8], [6.473, 6.124, 6.132], [8.878, 5.3, 6.379], [1.109, 0.936, 5.295], [4.189, 8.472, 9.501], [0.96, 6.769, 8.276], [9.624, 3.639, 8.549], [4.681, 8.892, 7.025], [5.628, 5.337, 7.283], [1.82, 1.94, 9.089], [3.78, 10.468, 5.216], [10.139, 9.612, 11.999], [2.898, 1.905, 13.49], [0.988, 10.059, 9.778], [5.206, 4.919, 21.516], [6.461, 1.417, 23.097], [8.178, 3.183, 17.996], [5.236, 1.306, 19.359], [7.929, 4.921, 21.702], [5.207, 1.417, 21.515], [5.169, -0.332, 23.472], [2.579, 6.601, 17.869], [5.167, 6.674, 23.472], [1.074, -0.341, 19.486], [8.954, 8.365, 17.941], [9.339, 4.948, 17.796], [-0.086, 3.169, 23.464], [9.045, 6.669, 21.99], [3.271, 3.371, 15.868], [9.239, 6.598, 19.829], [6.799, 4.651, 18.223], [8.07, 8.332, 14.986], [8.159, -0.184, 18.059], [6.463, 8.416, 23.097], [7.071, 1.69, 18.803], [2.681, 1.42, 21.712], [5.209, 8.414, 21.514], [9.044, 3.169, 21.989], [-0.085, -0.332, 23.464], [3.969, 6.659, 19.892], [7.931, 8.418, 21.704], [6.498, 6.882, 19.315], [9.086, -0.332, 19.815], [3.793, 6.672, 22.002], [6.269, 9.812, 18.473], [7.61, 6.667, 23.52], [2.356, 3.169, 23.524], [4.104, 8.095, 17.822], [5.168, 3.171, 23.472], [1.461, 3.2, 19.657], [7.608, 3.169, 23.516], [1.206, 8.418, 23.097], [9.346, 3.186, 19.806], [-0.086, 6.669, 23.464], [7.04, 7.048, 16.244], [9.413, 1.452, 17.754], [5.238, 5.098, 19.426], [4.273, 1.618, 17.69], [0.307, 1.52, 19.334], [-0.043, 4.913, 21.508], [4.133, 5.033, 17.825], [1.207, 4.917, 23.096], [6.462, 4.919, 23.097], [1.269, 6.665, 19.572], [4.103, -0.335, 19.888], [4.344, 3.183, 19.777], [9.044, -0.33, 21.991], [2.679, 8.422, 21.711], [2.355, -0.33, 23.526], [2.679, 4.921, 21.71], [-0.046, 1.417, 21.51], [7.61, -0.332, 23.519], [3.795, -0.33, 22.003], [3.532, 9.771, 15.608], [8.073, 6.525, 18.123], [0.121, 8.38, 19.281], [5.178, 8.41, 19.432], [3.795, 3.171, 22.0], [3.007, 6.616, 15.863], [2.815, 3.218, 17.827], [1.522, 4.855, 17.719], [-0.044, 8.414, 21.509], [7.927, 1.418, 21.703], [1.208, 1.418, 23.096], [2.353, 6.669, 23.525], [0.256, 4.886, 19.375], [1.603, 8.174, 14.734], [2.657, 3.984, 13.968], [1.739, 5.433, 12.386], [2.676, -0.33, 17.742], [7.66, 2.95, 16.112], [1.25, 8.167, 17.532], [5.921, 4.689, 15.752], [6.461, 2.347, 12.53], [7.304, 4.803, 13.336], [9.432, 5.883, 12.835], [9.598, 1.746, 15.363], [4.633, 8.034, 15.751], [4.649, 1.323, 15.235], [0.503, 3.282, 13.744], [1.456, 1.745, 17.581], [6.139, 8.987, 14.333], [8.389, -0.437, 15.925]]}, "run_times": ["melt and quench of 2 cells with the learned potential PET-MAD, 64 runs (161 atoms): 2,335 to 5,266 s each on 4 vCPUs (AMD EPYC, Intel Xeon).", "r²SCAN relaxation, 128 runs (161 atoms): 110 to 1,275 s each on 16 vCPUs (AMD EPYC, Intel Xeon).", "HSE06 single point, 4 runs (161 atoms): 382 to 676 s each on 16 vCPUs (AMD EPYC)."]}